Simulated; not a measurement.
{"formula": "Y5Ni2Si", "space_group": "I4/mcm", "property": "Bader charges", "method": {"name": "r²SCAN, with Bader's analysis of an all-electron density by linearised augmented plane waves (LAPW), on the structure that was relaxed by PAW", "program": "The DFT code, after a first analysis in the DFT code", "known_error": "LAPW is used since a first analysis by PAW showed a very flat density between the atoms. There a small change of the density can create, remove or multiply the electrons outside the atoms, and the DFT code warns that even a small error or strain can change an atom's charge by over 1 e. We give no figure for LAPW's own error, and these values are for one functional, one volume and one k-mesh, and for its default basis. A larger basis can still change or remove a faint maximum."}, "notes": ["A Bader charge is not an oxidation state: in a salt it's usually smaller, and in an alloy it also counts how the atoms share the space.", "Our own script averages the atoms' charges, and gives any maximum of the density on a bond between two like atoms of a non-metal or metalloid to those atoms.", "Electrons between the atoms, as in an electride, count as an atom's unless the density has a maximum there."], "structure": {"cell": {"a": 7.54, "c": 12.993}, "sites": [["Y", "4c", 0, 0, 0], ["Y", "16l", 0.1625, 0.6625, 0.1417], ["Ni", "8h", 0.375, 0.875, 0], ["Si", "4a", 0, 0, 0.25]], "relaxed_in": "r²SCAN", "starting_structure": "a calculated one from the Alexandria database"}, "values": {"mean_charges_e": {"Y": 1.33, "Ni": -2.02, "Si": -2.49}, "mean_basin_volumes_Å3": {"Y": 18.6, "Ni": 26.8, "Si": 37.1}, "electrons_outside_the_atoms_per_formula_unit": 0.12}, "ground_state": {"method": "r²SCAN", "program": "dft", "energy_above_hull_meV_per_atom": 40, "magnetic_order": "none"}, "notes_on_the_results": {"notes": ["The density has maxima away from the nuclei, whose 0.12 electrons per formula unit belong to no atom.", "Those maxima are faint: on the way to a nearby nucleus the density falls by at most 0.46%. The charges of a formula unit's atoms add up to the electrons outside the atoms, and so depend on them too.", "No other run in this record confirms LAPW's figures."]}, "run_times": {"this_property": ["r²SCAN single point with Bader charges (16 atoms, 245 k-points): 48 s on 4 vCPUs (AMD EPYC).", "r²SCAN all-electron LAPW single point with Bader charges (16 atoms, 245 k-points): 2.6 min on 4 vCPUs (Intel Xeon).", "Together these used 13 vCPU-minutes."]}}